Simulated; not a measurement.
{"property": "binding energies and charge levels of a defect pair", "host": "wurtzite GaN", "formula": "GaN", "space_group": "P6_3mc", "defect": "As on a site of N next to Si on a site of Ga", "symbol": "As_N–Si_Ga", "method": "The defects' values and the gaps are calculated by DFT, and not measured. The main ones are the hybrid HSE06's, with r²SCAN's beside them where those were obtained. The program is the DFT code, a plane-wave PAW code, at 420 eV, with one mean-value k-point in each supercell. In every functional the cell is held at r²SCAN's lattice, and the host's sites and the distances between them are r²SCAN's. At each charge r²SCAN relaxed many starts in the small cell (sites, bonds made or broken, spins and random moves), and the best of those in the main cell. HSE06 then relaxed the best few at the charges that might be stable, with further starts where a carrier might settle on one atom. Charged cells have Kumagai and Oba's correction (Phys. Rev. B 89, 195205), by our own code, with the static permittivity. Band edges are the perfect crystal's in the same functional, a hybrid's from a coarse mesh plus r²SCAN's change to a fine one, and they aren't shifted to the measured gap. As a check of the size, r²SCAN's lowest structures were relaxed again in the large cell. There is no spin–orbit coupling, dispersion term or vibrational energy. Each run's spin is collinear and fixed. Open shells with no net spin were tried only on dangling bonds in a covalent crystal, or where some moments had turned over by themselves. Holes on separate anions were mostly tried only with parallel spins, so their net spin is undecided.", "known_error": "Against 60 measured levels of pairs, most of them in Si and none a deep one in an oxide, this method's HSE06 missed by 0.09 eV on average and by at most 0.42, so close levels or spins may be in the wrong order, and 14 of the 60 came out metastable or at or beyond a band's edge. Against 18 measured binding energies HSE06 missed by 0.21 eV on average and by at most 0.74, nearly always binding too strongly. Other functionals' values weren't checked against measurements. Levels in wide-gap oxides and nitrides are probably less sure, since they move with the share of exact exchange. The large cell moved about 95% of r²SCAN's levels and bindings by 0.09 eV or less, though it tends to move a layered host's further. Searching 61 defects again, with three times the random moves, found a lower state in HSE06 for 5 of them, by 0.2 to 0.5 eV, and at 7 of 183 stable charges.", "definitions": "The two parts are nearest neighbours of their kinds of site, and an interstitial lies beside its partner or on an atom beside it. A binding energy is the separate parts' energy less the pair's, so it's positive where they attract. At a fixed charge the parts share it in the cheapest way that their counted states allow, which may leave a hole (h⁺) or an electron (e⁻) to the crystal. At a given Fermi level each has its own stable charge, and electrons come and go at that level. A neutral defect is the lowest of its neutral state and its charged ones with their carriers given to the crystal, at the band's edge or self-trapped. Each charge has the lowest sites, shape and spin that were found for it, so a level may join states on unlike sites. Levels are thermodynamic. Stable charges, structures and unlabelled values are HSE06's. A level at or just beyond an edge is of a localised state, and may lie inside the real gap, above all where HSE06's is too narrow. Another functional's values are for the same charges, from its own valence band, and may lie outside its own gap. They're left out where no such state was obtained in it, or its lowest isn't counted. A state isn't counted if a carrier has over 30% of its weight spread on the far half of the atoms, so shallow, hydrogen-like levels are missing, and such a donor or acceptor shows as charged across the gap. Nor is one in which the host breaks down at an extreme charge, by joining its anions with more holes than the parts bring or by further atoms leaving their sites, though most that have a milder charge's shape do count, as do most pairs with v_O at +2. Such states weren't searched in full. A state's energy is its cell's less the perfect cell's, with its electrons exchanged at the valence band's top and no reservoir for its atoms. Its nearest atoms are in Å from its middle. An atom's moment is the spin in its share of the cell, which can be a neighbour's dangling bond's. A small v is a vacancy.", "notes_with_values_in_HSE06_unless_they_name_another_method": [], "band_gap_eV": {"HSE06": 3.2, "r2SCAN": 2.35}, "binding_energies": {"at_fixed_charge": [{"reaction": "As_N(0) + Si_Ga(+1) → As_N–Si_Ga(+1)", "binding_eV": {"HSE06": -0.06, "r2SCAN": -0.08, "r2SCAN_in_the_large_cell": -0.09}}], "by_fermi_level_in_HSE06": [{"fermi_level": "the valence band's top", "reaction": "As_N(+1) + Si_Ga(+1) + e⁻ → As_N–Si_Ga(+1)", "binding_eV": {"HSE06": -0.46}}, {"fermi_level": "mid-gap", "reaction": "As_N(0) + Si_Ga(+1) → As_N–Si_Ga(+1)", "binding_eV": {"HSE06": -0.06}}, {"fermi_level": "the conduction band's bottom", "reaction": "As_N(0) + Si_Ga(+1) → As_N–Si_Ga(+1)", "binding_eV": {"HSE06": -0.06}}], "between_neutral_defects_in_HSE06": {"binding_eV": {"HSE06": -0.06}, "with_their_carriers_in_the_crystal": ["As_N–Si_Ga(+1)", "Si_Ga(+1)"]}, "further_apart_in_r2SCAN": {"charge": 1, "about": "Some pairings beyond nearest neighbours, on the nearest pair's kinds of site, each relaxed once at its spin, with no search. A negative energy means that it's bound more strongly.", "pairings": [{"sites_apart_Å": 3.23, "energy_above_the_nearest_pair_eV": {"r2SCAN": 0.25}}, {"sites_apart_Å": 3.73, "energy_above_the_nearest_pair_eV": {"r2SCAN": 0.03}}, {"sites_apart_Å": 3.74, "energy_above_the_nearest_pair_eV": {"r2SCAN": -0.03}}, {"sites_apart_Å": 3.74, "energy_above_the_nearest_pair_eV": {"r2SCAN": -0.01}}, {"sites_apart_Å": 4.54, "energy_above_the_nearest_pair_eV": {"r2SCAN": -0.15}}, {"sites_apart_Å": 4.54, "energy_above_the_nearest_pair_eV": {"r2SCAN": -0.14}}]}}, "stable_charges_in_HSE06": [1], "charge_transition_levels": [], "parts_alone": {"As_N": {"stable_charges_in_HSE06": [1, 0], "charge_transition_levels": [{"transition": "(+1/0)", "above_valence_band_eV": {"HSE06": 0.4, "r2SCAN": 0.06, "r2SCAN_in_the_large_cell": 0.05}, "below_conduction_band_in_HSE06_eV": 2.79}]}, "Si_Ga": {"stable_charges_in_HSE06": [1], "charge_transition_levels": []}}, "states": [{"method": "HSE06", "charge": 4, "stable_for_fermi_levels_eV": null, "net_spin_μB": 1, "structure": "One As lies 0.49 Å from a 4-fold site of N, with 1 N at 1.95 Å, 3 Ga at 2.30 to 2.54 Å and 1 Si at 2.53 Å. One Si lies 0.94 Å from a 4-fold site of Ga, with 4 N at 1.75 to 1.80 Å, 1 As at 2.53 Å and 2 Ga at 2.62 Å. Those two atoms are 2.53 Å apart. Of the host's other atoms, these have drawn apart: N–Ga from 1.95 to 2.84 Å and Ga–N from 1.95 to 3.09 Å. Its largest moments, in μB, are 0.47 on As.", "energy_eV": {"HSE06": -1325.377}, "of_which_Kumagai_Oba_correction_eV": 2.704}, {"method": "HSE06", "charge": 3, "stable_for_fermi_levels_eV": null, "net_spin_μB": 2, "structure": "One As lies on a 4-fold site of N, with 1 Si at 2.25 Å and 3 Ga at 2.40 to 2.43 Å. One Si lies 0.34 Å from a 4-fold site of Ga, with 3 N at 1.75 to 1.76 Å and 1 As at 2.25 Å. Those two atoms are 2.25 Å apart. Its largest moments, in μB, are 0.80 on As.", "energy_eV": {"HSE06": -1325.787}, "of_which_Kumagai_Oba_correction_eV": 1.652}, {"method": "HSE06", "charge": 2, "stable_for_fermi_levels_eV": null, "net_spin_μB": 1, "structure": "One As lies on a 4-fold site of N, with 1 Si at 2.23 Å and 3 Ga at 2.30 to 2.37 Å. One Si lies 0.36 Å from a 4-fold site of Ga, with 3 N at 1.76 Å and 1 As at 2.23 Å. Those two atoms are 2.23 Å apart. Its largest moments, in μB, are 0.39 on As.", "energy_eV": {"HSE06": -1326.277}, "of_which_Kumagai_Oba_correction_eV": 0.81}, {"method": "HSE06", "charge": 1, "stable_for_fermi_levels_eV": [0.0, 3.2], "net_spin_μB": 0, "structure": "One As lies on a 4-fold site of N, with 1 Si at 2.20 Å and 3 Ga at 2.28 to 2.29 Å. One Si lies on a 4-fold site of Ga, with 3 N at 1.76 to 1.77 Å and 1 As at 2.20 Å. Those two atoms are 2.20 Å apart.", "energy_eV": {"HSE06": -1326.328}, "of_which_Kumagai_Oba_correction_eV": 0.248, "nearest_atoms": ["As -0.89 -0.52 -0.38", "Si 0.89 0.52 0.38", "N 0.75 2.15 -0.28", "N 2.24 -0.42 -0.28", "N 0.74 0.43 2.14", "Ga -2.76 0.53 0.39", "Ga -0.92 -2.66 0.39", "Ga -0.93 -0.53 -2.66"]}], "search": {"charges_tried": [-1, 0, 1, 2, 3, 4, 5], "r2SCAN_relaxations_in_the_small_cell": 370, "r2SCAN_relaxations_in_the_main_cell": 29, "HSE06_relaxations": 11}, "host_crystal": {"lattice": "relaxed in r²SCAN", "primitive_cell_Å": ["3.1830 0.0000 0.0000", "-1.5915 2.7566 0.0000", "0.0000 0.0000 5.1833"], "atoms_Å": ["Ga 0.0000 1.8377 0.0001", "Ga 1.5915 0.9189 2.5917", "N 0.0000 1.8377 1.9530", "N 1.5915 0.9189 4.5447"], "static_permittivity_in_r2SCAN_xx_yy_zz": [9.6, 9.6, 10.6], "supercells": {"small": {"atoms": 72, "nearest_image_Å": 9.9}, "main": {"atoms": 156, "nearest_image_Å": 12.6, "matrix": [[3, -1, 1], [-2, -3, 2], [1, -2, -2]], "k_point": [0.23, 0.27, 0.25]}, "large": {"atoms": 312, "nearest_image_Å": 16.4}}}, "run_times": ["search of many r²SCAN relaxations, four at a time, in the small cell, 10 runs (72 atoms): 604 to 5,380 s each on 16 vCPUs (AMD EPYC, Intel Xeon).", "r²SCAN relaxation, in the main cell, 36 runs: 49 to 252 s each on 8 vCPUs (AMD EPYC).", "HSE06 band edges, in the primitive cell (4 atoms): 11 s on 32 vCPUs (AMD EPYC).", "r²SCAN band edges, in the primitive cell, 2 runs (4 atoms): 6 to 9 s each on 32 vCPUs (AMD EPYC).", "HSE06 relaxation, in the main cell, 12 runs: 6 to 20 s each on one H100.", "r²SCAN relaxation, in the large cell: 58 s on 32 vCPUs (AMD EPYC).", "r²SCAN relaxation, in the large cell, 2 runs: 6 to 10 s each on one H100."]}